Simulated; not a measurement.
{"formula": "Mg3Pt2Ge3", "space_group": "Cmcm", "property": "optical response and colour of a metal", "method": {"name": "r²SCAN", "program": "dft", "known_error": "In our tests on 21 metals, its reflectance near 633 nm missed the measured one by 4 percentage points in the median, but by 19 to 28 in copper, TiN and AuAl₂, and in an earlier test by 38 in VN."}, "notes": ["The spectrum is that of independent particles, without local fields or spin–orbit coupling. The free electrons' damping isn't calculated, but taken as 0.1 eV. The transitions between bands are smeared by 0.1 eV, and their lifetimes, which would smooth peaks and dips, are left out.", "A reflectance is a flat surface's at normal incidence, and the colour is that of its mirror reflection in daylight. They and ε are means over polarisations. The film is free-standing and has that mean ε, and the sunlight is AM1.5G. The sphere is far smaller than the wavelength, and a value for a range is a mean over photon energy. The dip is the lowest clear local minimum from 390 to 750 nm, and its place is only rough.", "The lowest plasmon is taken as the first energy at which ε₁ rises through zero with an ε₂ under 2, or under 5 if that zero is sharp. The strongest peak of energy loss can lie far higher. Over 8 eV ε₁ often grazes zero, so the plasmon can be many eV wide, and another zero could have counted. Its energy hasn't been tested against measurement."], "structure": {"cell": {"a": 4.161, "b": 9.639, "c": 14.197}, "sites": [["Mg", "4c", 0, 0.146, 0.25], ["Mg", "8f", 0, 0.4225, 0.1218], ["Pt", "8f", 0, 0.2913, 0.6076], ["Ge", "4c", 0, 0.8607, 0.25], ["Ge", "8f", 0, 0.1218, 0.0335]], "relaxed_in": "r²SCAN", "starting_structure": "a guess, made by putting other elements into a known structure and scaling its cell"}, "values": {"unscreened_plasma_energy_of_free_electrons_eV": 4.79, "least_unscreened_plasma_energy_over_polarisations_eV": 3.98, "polarisation_of_plasmon_and_onset": "along a", "lowest_plasmon_eV": 16.09, "interband_onset_eV": null, "reflectance_percent": {"450 nm": 49, "550 nm": 51, "633 nm": 54, "650 nm": 54}, "permittivity_at_633_nm": {"ε1": -1.2, "ε2": 17}, "dip_in_reflectance": {"wavelength_nm": 480, "reflectance_percent": 48}, "interband_ε2": {"0.5 eV": 67, "0.75 eV": 48, "1 eV": 28, "1.25 eV": 20, "1.5 eV": 17, "2 eV": 16, "3 eV": 15, "5 eV": 7.3}, "plasmonic_quality_−ε1/ε2_at_633_nm": 0.08, "colour_CIELAB": {"L*": 77, "a*": 2, "b*": 2, "C*": 3}, "sunlight_absorbed_by_an_opaque_piece_percent": 41, "daylight_through_a_10_nm_film_percent": 28, "width_of_hyperbolic_range_eV": 0.0, "absorption_of_a_small_sphere_in_water_um2_per_um3": {"400 to 700 nm": 16, "700 to 1350 nm": 6.1}, "mean_interband_ε2_from_800_to_2500_nm": 34}, "ground_state": {"method": "r²SCAN", "program": "dft", "energy_above_hull_meV_per_atom": 14, "magnetic_order": "none"}, "notes_on_the_results": {"notes": ["The free electrons' plasma energy is 4.79 eV (5.4 along a, 4.0 along b and 4.9 along c). The plasmon is given for light polarised along a, where the crystal conducts best. That polarisation's ε₁ first rises through zero at 2.70 eV, but with an ε₂ of 11 that is too damped to count as a plasmon. The lowest zero that is sharp, or has little loss, is the plasmon at 16.09 eV.", "For light polarised along a, the ε₂ of the transitions between bands is already over 1 at 0.3 eV, the lowest energy that is looked at, so no onset is given. A clear window, in which it stays under 1 just above the plasmon, is looked for only where the plasmon lies under 5 eV.", "At 633 nm, by axis, ε is −6.4 + 16i along a, 5.2 + 17i along b and −2.5 + 17i along c. Depending on the polarisation, it reflects 59% along a, 47% along b and 54% along c, a contrast of 12 points.", "The absorption of a small sphere of it in water has no strong, clear peak between 0.5 and 5 eV, but rises to 73 μm² per μm³ by 5 eV. The sphere's plasmon needs ε₁ near −3.5 and a small ε₂.", "From 1.27 eV to 3.03 eV, ε₁ is negative for one polarisation and positive for another, and that is the widest of several such stretches. But to count as hyperbolic it has to be larger in size than ε₂ in both, and no such range is 0.05 eV wide. Within that stretch it comes nearest at 1.64 eV, where ε is −6.8 + 19i along a, 6.8 + 17i along b and −7.7 + 17i along c."]}, "run_times": {"this_property": ["r²SCAN single point with independent-particle optics (16 atoms, 288 k-points, 144-point k-mesh for the optics, 215 bands, k·p interpolation between the k-points): 1.8 min on 16 vCPUs (Intel Xeon)."]}}